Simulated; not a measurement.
{"material": "amorphous Al₀.₉Nd₀.₁O₁.₀₉N₀.₂₇ on SiGe", "family": "amorphous insulators on silicon, germanium and other cubic channels", "design": {"channel": "SiGe", "host": "Al", "guest": "Nd", "share": 0.1, "nitrogen": 0.2}, "what": "one periodic stack of amorphous Al₀.₉Nd₀.₁O₁.₀₉N₀.₂₇ and SiGe(001), with two interfaces", "formula": "Al55Nd6Ge44N19O79Si44", "method": "A stack is periodic, with two abrupt interfaces on SiGe(001), and has no native oxide, interlayer, hydrogen or fixed charge. The insulator has just enough extra anions to take the electrons of the faces' cut bonds. The channel is an unstrained, ordered cell of eight atoms, and not a random alloy. The insulator was melted and quenched between the faces by the learned potential PET-MAD, with every mass set to 25 u, under restraints that keep the channel whole, its back bonds free of anions, the anions apart and the film unpolarised. Then r²SCAN relaxed it for up to about eight steps at one k-point, with the channel's inner planes held, and lined up the two sides by the potentials at their atoms. The insulator's edges are medians over 6 cells of the glass alone, which PET-MAD quenched and r²SCAN relaxed. They are from PBE0 with 1/ε∞ of exact exchange, in one snapshot of PET-MAD's zero-point and 300 K vibrations. The channel's edges are HSE06's at r²SCAN's lattice, with the valence edge raised as spin–orbit coupling raises r²SCAN's. The code is our DFT code, but for the channel's lattice and spin–orbit shift and the glass's ε∞, which are VASP's.", "check_against_measurements": {"summary": "This method failed its check, against internal photoemission from one group on 12 channels and photoemission from seven groups on silicon. Between channels, a change in the insulator's conduction edge over the channel's valence edge was 0.68 eV off (root mean square), where 0.5 was allowed and predicting no change gives 0.70. A change of insulator was 0.69 eV off for electrons, against 0.64, and 0.87 for holes, against 0.92. Without silica, both were about twice as far off as predicting no change. Against internal photoemission, the conduction edges of insulators other than silica lay 0.5 eV too low on silicon, on average, and 0.5 eV too high on germanium. Barriers for holes were 0.7 eV too high on average, and Al₂O₃'s and HfO₂'s on silicon 0.9 to 2.3 eV too high. Nine of the alloy channels weren't compared, SiGe among them. The channel's gap, which the barrier for electrons subtracts, is unchecked, as are the density, the permittivity and the bonds.", "properties": {}}, "known_limit": "Where our DFT code holds a lanthanide's 4f shell in the core, it uses pslibrary's PAW files with an added f projector. That projector was set by agreement with VASP, so a repeat in VASP isn't wholly independent.", "caveats": ["The potential feels no long-range field, and it sets where the ions near the interface end up, and so the interface's dipole. Melting eight pairs again in r²SCAN moved their mean barriers by up to 0.7 eV, and the standard errors leave that out.", "A stack has a gap if r²SCAN gives it over 0.3 eV at its one k-point. The others are averaged in, and the mean is unsound if they are the majority.", "The learned potential treated Nd as La. DFT has Nd with its 4f shell in the core, so the edges leave out any 4f levels.", "By our own rule, a cell is partly crystallised if its cations' strongest Bragg peak is over half a perfect crystal's. Glassy ones have 0.15 to 0.4 of it, and some lie between.", "The hybrid's gaps of these glasses can miss those of real films by about 2 eV either way. Silica's is 9.9 eV against a measured 8.9 (Afanas'ev and Stesmans, 2000)."], "this_stack": {"electron_barrier_ev": 3.038, "hole_barrier_ev": 1.824, "r2scan_gap_at_one_k_point_ev": 0.395}, "mean_of_all_stacks": {"electron_barrier_ev": 2.13, "hole_barrier_ev": 2.737, "percent_with_a_gap": 70.0}, "partly_crystallised": false, "strongest_bragg_peak_of_the_cations": 0.237, "mean_atom_of_the_channel_faces": {"bonds_to_insulator_anions": 1.812, "bonds_to_insulator_cations": 0.188, "bonds_along_the_face": 0.0, "share_with_under_four_bonds": 0.188}, "largest_force_left_ev_angstrom": 0.084, "quench_ps": 13.8, "structure_from_learned_potential": {"lattice_angstrom": [[11.106, 0.0, 0.0], [0.0, 11.106, 0.0], [0.0, 0.0, 32.173]], "sites_fractional": [["Si", 0.9724, 0.9832, 0.4307], ["Ge", 0.2559, 0.2837, 0.4365], ["Si", 0.0049, 0.5055, 0.4277], ["Ge", 0.2982, 0.7974, 0.4233], ["Si", 0.4954, 0.9932, 0.4256], ["Ge", 0.7148, 0.2156, 0.4483], ["Si", 0.4766, 0.4823, 0.4346], ["Ge", 0.757, 0.7552, 0.4329], ["Si", 0.1251, 0.3825, 0.3858], ["Ge", 0.3716, 0.1345, 0.391], ["Si", 0.1174, 0.8782, 0.3895], ["Ge", 0.3832, 0.6203, 0.3875], ["Si", 0.6166, 0.3627, 0.3943], ["Ge", 0.8614, 0.1299, 0.3916], ["Si", 0.6245, 0.8733, 0.3857], ["Ge", 0.8717, 0.6197, 0.3865], ["Si", 0.9998, 0.247, 0.3474], ["Ge", 0.2453, 0.0052, 0.3469], ["Si", 0.0025, 0.7472, 0.3458], ["Ge", 0.2488, 0.5045, 0.3437], ["Si", 0.5009, 0.2505, 0.3464], ["Ge", 0.7488, 0.002, 0.3446], ["Si", 0.5048, 0.7476, 0.3445], ["Ge", 0.7377, 0.492, 0.3473], ["Si", 0.1223, 0.125, 0.302], ["Ge", 0.3778, 0.375, 0.302], ["Si", 0.1223, 0.625, 0.302], ["Ge", 0.3778, 0.875, 0.302], ["Si", 0.6223, 0.125, 0.302], ["Ge", 0.8778, 0.375, 0.302], ["Si", 0.6223, 0.625, 0.302], ["Ge", 0.8778, 0.875, 0.302], ["Si", 0.0027, 0.0, 0.2589], ["Ge", 0.2472, 0.25, 0.2589], ["Si", 0.0027, 0.5, 0.2589], ["Ge", 0.2472, 0.75, 0.2589], ["Si", 0.5027, 0.0, 0.2589], ["Ge", 0.7472, 0.25, 0.2589], ["Si", 0.5027, 0.5, 0.2589], ["Ge", 0.7472, 0.75, 0.2589], ["Si", 0.1223, 0.375, 0.2157], ["Ge", 0.3778, 0.125, 0.2157], ["Si", 0.1223, 0.875, 0.2157], ["Ge", 0.3778, 0.625, 0.2157], ["Si", 0.6223, 0.375, 0.2157], ["Ge", 0.8778, 0.125, 0.2157], ["Si", 0.6223, 0.875, 0.2157], ["Ge", 0.8778, 0.625, 0.2157], ["Si", 0.0027, 0.25, 0.1726], ["Ge", 0.2472, 0.0, 0.1726], ["Si", 0.0027, 0.75, 0.1726], ["Ge", 0.2472, 0.5, 0.1726], ["Si", 0.5027, 0.25, 0.1726], ["Ge", 0.7472, 0.0, 0.1726], ["Si", 0.5027, 0.75, 0.1726], ["Ge", 0.7472, 0.5, 0.1726], ["Si", 0.1223, 0.125, 0.1294], ["Ge", 0.3778, 0.375, 0.1294], ["Si", 0.1223, 0.625, 0.1294], ["Ge", 0.3778, 0.875, 0.1294], ["Si", 0.6223, 0.125, 0.1294], ["Ge", 0.8778, 0.375, 0.1294], ["Si", 0.6223, 0.625, 0.1294], ["Ge", 0.8778, 0.875, 0.1294], ["Si", 0.01, 0.9966, 0.0843], ["Ge", 0.2501, 0.2477, 0.0838], ["Si", 0.0076, 0.4979, 0.0879], ["Ge", 0.2533, 0.7442, 0.0855], ["Si", 0.5068, 0.9999, 0.0861], ["Ge", 0.7561, 0.245, 0.0865], ["Si", 0.505, 0.5033, 0.0845], ["Ge", 0.7468, 0.7519, 0.0841], ["Si", 0.1318, 0.3874, 0.0428], ["Ge", 0.3895, 0.1236, 0.0411], ["Si", 0.1244, 0.8586, 0.0413], ["Ge", 0.3946, 0.6368, 0.0381], ["Si", 0.6323, 0.3764, 0.0451], ["Ge", 0.9053, 0.1423, 0.042], ["Si", 0.6292, 0.8872, 0.0398], ["Ge", 0.8932, 0.6306, 0.0455], ["Si", 0.0011, 0.2953, 0.9954], ["Ge", 0.273, 0.9696, 0.0018], ["Si", 0.0216, 0.72, 0.9944], ["Ge", 0.2364, 0.5348, 0.9979], ["Si", 0.5293, 0.2447, 0.0016], ["Ge", 0.7628, 0.0291, 0.0016], ["Si", 0.5022, 0.7798, 0.9922], ["Ge", 0.794, 0.4744, 0.0074], ["O", 0.4311, 0.7059, 0.6997], ["O", 0.799, 0.6489, 0.604], ["N", 0.7379, 0.7245, 0.4875], ["O", 0.811, 0.941, 0.5369], ["Al", 0.449, 0.2122, 0.7725], ["Al", 0.4407, 0.8418, 0.728], ["Al", 0.6473, 0.0925, 0.9319], ["N", 0.0863, 0.7459, 0.7641], ["Al", 0.5824, 0.1294, 0.8452], ["Nd", 0.5881, 0.9804, 0.5266], ["O", 0.653, 0.4586, 0.5222], ["Al", 0.6697, 0.3505, 0.7815], ["O", 0.1731, 0.0018, 0.8073], ["O", 0.6828, 0.2342, 0.8199], ["O", 0.1919, 0.7058, 0.6572], ["Al", 0.1855, 0.5297, 0.5767], ["N", 0.0804, 0.1367, 0.8819], ["N", 0.042, 0.5633, 0.6034], ["Al", 0.3883, 0.3743, 0.9234], ["N", 0.4013, 0.8929, 0.449], ["O", 0.2052, 0.0235, 0.958], ["O", 0.03, 0.0489, 0.4693], ["Al", 0.0006, 0.7917, 0.7143], ["Al", 0.1627, 0.5615, 0.9166], ["Nd", 0.0925, 0.8161, 0.5962], ["Al", 0.0952, 0.1395, 0.8242], ["O", 0.4188, 0.8176, 0.6194], ["Al", 0.0864, 0.14, 0.508], ["O", 0.3916, 0.3539, 0.793], ["O", 0.832, 0.4998, 0.6711], ["Al", 0.8144, 0.9755, 0.5915], ["O", 0.9991, 0.1516, 0.7823], ["O", 0.8346, 0.0792, 0.8607], ["O", 0.2891, 0.2762, 0.8977], ["N", 0.1223, 0.6292, 0.9697], ["Al", 0.9021, 0.4594, 0.8031], ["O", 0.1756, 0.2534, 0.483], ["O", 0.1775, 0.2275, 0.675], ["O", 0.5839, 0.7334, 0.9542], ["O", 0.4545, 0.4063, 0.8749], ["Al", 0.8896, 0.5251, 0.5818], ["N", 0.5636, 0.6957, 0.5543], ["Al", 0.7362, 0.3983, 0.6429], ["O", 0.6929, 0.2836, 0.6765], ["Al", 0.5345, 0.9338, 0.6341], ["O", 0.4083, 0.045, 0.5541], ["O", 0.9597, 0.3957, 0.4568], ["O", 0.4257, 0.5932, 0.6306], ["O", 0.4168, 0.3224, 0.6696], ["O", 0.2269, 0.6566, 0.8806], ["O", 0.9214, 0.2707, 0.6965], ["O", 0.8593, 0.7314, 0.7335], ["Al", 0.9193, 0.4256, 0.7115], ["O", 0.4211, 0.603, 0.8218], ["O", 0.6695, 0.7022, 0.6721], ["Al", 0.4234, 0.6905, 0.5817], ["O", 0.4714, 0.315, 0.9634], ["O", 0.998, 0.9424, 0.911], ["Nd", 0.9989, 0.1024, 0.6589], ["Al", 0.8059, 0.6412, 0.8694], ["O", 0.08, 0.4249, 0.9036], ["O", 0.2904, 0.4859, 0.9454], ["N", 0.8966, 0.3924, 0.9761], ["O", 0.5918, 0.0691, 0.455], ["O", 0.0474, 0.2688, 0.6086], ["O", 0.273, 0.6629, 0.5686], ["Al", 0.6247, 0.6069, 0.5089], ["Al", 0.9261, 0.0262, 0.7619], ["N", 0.8638, 0.9008, 0.7952], ["N", 0.7968, 0.3787, 0.5901], ["Al", 0.429, 0.5049, 0.7733], ["O", 0.0524, 0.4772, 0.7896], ["N", 0.0645, 0.5067, 0.7069], ["N", 0.818, 0.3877, 0.7583], ["N", 0.4752, 0.7984, 0.8753], ["Al", 0.5507, 0.347, 0.6982], ["Al", 0.1339, 0.2719, 0.9087], ["O", 0.0051, 0.9501, 0.7188], ["N", 0.7929, 0.0147, 0.9453], ["N", 0.7717, 0.8064, 0.8843], ["Al", 0.1275, 0.5797, 0.7555], ["O", 0.919, 0.5156, 0.5273], ["Al", 0.472, 0.1798, 0.5836], ["Al", 0.5205, 0.8585, 0.821], ["Al", 0.0758, 0.5931, 0.6587], ["Al", 0.9173, 0.7467, 0.7859], ["O", 0.1428, 0.0449, 0.5451], ["O", 0.2841, 0.9613, 0.8859], ["O", 0.6106, 0.1832, 0.5493], ["Nd", 0.3435, 0.0956, 0.6774], ["O", 0.2669, 0.4294, 0.61], ["O", 0.967, 0.7199, 0.6659], ["Al", 0.1447, 0.0051, 0.9092], ["O", 0.5173, 0.932, 0.6894], ["O", 0.3864, 0.8586, 0.9702], ["O", 0.3278, 0.1668, 0.7429], ["Al", 0.647, 0.3437, 0.5572], ["Al", 0.2023, 0.8692, 0.7739], ["Nd", 0.7074, 0.8854, 0.7271], ["O", 0.6255, 0.9766, 0.836], ["O", 0.088, 0.2402, 0.9606], ["Al", 0.7749, 0.235, 0.7216], ["Al", 0.9111, 0.2556, 0.5816], ["O", 0.6374, 0.1516, 0.9847], ["O", 0.5063, 0.343, 0.5873], ["O", 0.8022, 0.0808, 0.7313], ["Al", 0.6726, 0.741, 0.5932], ["O", 0.2948, 0.8991, 0.7315], ["O", 0.5216, 0.0111, 0.9232], ["Al", 0.3127, 0.0058, 0.8334], ["N", 0.4246, 0.1334, 0.8275], ["Al", 0.3439, 0.7157, 0.6554], ["O", 0.9772, 0.249, 0.5296], ["Al", 0.3415, 0.2881, 0.8426], ["Al", 0.7831, 0.936, 0.8425], ["Al", 0.3432, 0.7125, 0.851], ["O", 0.5928, 0.4732, 0.8014], ["O", 0.278, 0.5319, 0.7558], ["O", 0.1376, 0.4909, 0.5247], ["O", 0.8818, 0.8759, 0.4503], ["O", 0.8574, 0.3866, 0.8506], ["Al", 0.8188, 0.6557, 0.6618], ["O", 0.373, 0.3904, 0.4518], ["Al", 0.5365, 0.5186, 0.8483], ["Al", 0.1953, 0.2918, 0.6245], ["O", 0.5934, 0.4697, 0.6513], ["Al", 0.6154, 0.7459, 0.9005], ["O", 0.6443, 0.1951, 0.8917], ["O", 0.8801, 0.5664, 0.908], ["O", 0.9153, 0.7836, 0.969], ["Al", 0.0356, 0.6162, 0.5097], ["N", 0.5523, 0.8289, 0.7685], ["O", 0.8673, 0.6237, 0.8182], ["O", 0.5164, 0.4958, 0.7243], ["Al", 0.2629, 0.0568, 0.5783], ["O", 0.3048, 0.199, 0.5993], ["O", 0.3311, 0.846, 0.8146], ["N", 0.5867, 0.2527, 0.7448], ["O", 0.5289, 0.5819, 0.4651], ["Al", 0.5466, 0.5996, 0.6825], ["N", 0.6699, 0.9007, 0.6047], ["O", 0.2078, 0.9845, 0.6243], ["O", 0.6448, 0.6033, 0.8758], ["Al", 0.9157, 0.4144, 0.9077], ["Al", 0.8656, 0.8685, 0.9277], ["O", 0.8482, 0.1262, 0.6019], ["O", 0.198, 0.2575, 0.82], ["Al", 0.4309, 0.4248, 0.627], ["Nd", 0.1827, 0.3202, 0.7472], ["O", 0.8767, 0.2535, 0.9099], ["Al", 0.0144, 0.3895, 0.5081], ["Al", 0.8644, 0.8254, 0.5055], ["O", 0.062, 0.6134, 0.4558], ["O", 0.501, 0.0868, 0.6276], ["Al", 0.7847, 0.2418, 0.8629], ["Al", 0.927, 0.0981, 0.9054], ["O", 0.9379, 0.9199, 0.6194], ["Al", 0.4132, 0.9087, 0.9142], ["O", 0.9969, 0.7601, 0.5263]]}, "structure_after_r2scan": {"lattice_angstrom": [[11.106, 0.0, 0.0], [0.0, 11.106, 0.0], [0.0, 0.0, 32.173]], "sites_fractional": [["Si", 0.9669, 0.9825, 0.4329], ["Ge", 0.2569, 0.2826, 0.4377], ["Si", 0.0023, 0.5071, 0.4303], ["Ge", 0.2949, 0.797, 0.4248], ["Si", 0.495, 0.9922, 0.4288], ["Ge", 0.7088, 0.2116, 0.4525], ["Si", 0.4768, 0.4827, 0.4363], ["Ge", 0.7532, 0.7571, 0.4362], ["Si", 0.1234, 0.3824, 0.3873], ["Ge", 0.3712, 0.1341, 0.3914], ["Si", 0.113, 0.8786, 0.3903], ["Ge", 0.3809, 0.6195, 0.3881], ["Si", 0.6178, 0.3607, 0.3952], ["Ge", 0.858, 0.1307, 0.3925], ["Si", 0.6245, 0.8727, 0.3868], ["Ge", 0.8676, 0.6209, 0.388], ["Si", 0.9985, 0.2463, 0.3484], ["Ge", 0.2451, 0.0032, 0.3477], ["Si", 1.0, 0.7458, 0.3466], ["Ge", 0.2473, 0.5023, 0.3444], ["Si", 0.5006, 0.2509, 0.347], ["Ge", 0.7484, 0.0013, 0.3452], ["Si", 0.5038, 0.7478, 0.3455], ["Ge", 0.7363, 0.4912, 0.3479], ["Si", 0.1223, 0.125, 0.302], ["Ge", 0.3778, 0.375, 0.302], ["Si", 0.1223, 0.625, 0.302], ["Ge", 0.3778, 0.875, 0.302], ["Si", 0.6223, 0.125, 0.302], ["Ge", 0.8778, 0.375, 0.302], ["Si", 0.6223, 0.625, 0.302], ["Ge", 0.8778, 0.875, 0.302], ["Si", 0.0027, 0.0, 0.2589], ["Ge", 0.2472, 0.25, 0.2589], ["Si", 0.0027, 0.5, 0.2589], ["Ge", 0.2472, 0.75, 0.2589], ["Si", 0.5027, 0.0, 0.2589], ["Ge", 0.7472, 0.25, 0.2589], ["Si", 0.5027, 0.5, 0.2589], ["Ge", 0.7472, 0.75, 0.2589], ["Si", 0.1223, 0.375, 0.2157], ["Ge", 0.3778, 0.125, 0.2157], ["Si", 0.1223, 0.875, 0.2157], ["Ge", 0.3778, 0.625, 0.2157], ["Si", 0.6223, 0.375, 0.2157], ["Ge", 0.8778, 0.125, 0.2157], ["Si", 0.6223, 0.875, 0.2157], ["Ge", 0.8778, 0.625, 0.2157], ["Si", 0.0027, 0.25, 0.1726], ["Ge", 0.2472, 0.0, 0.1726], ["Si", 0.0027, 0.75, 0.1726], ["Ge", 0.2472, 0.5, 0.1726], ["Si", 0.5027, 0.25, 0.1726], ["Ge", 0.7472, 0.0, 0.1726], ["Si", 0.5027, 0.75, 0.1726], ["Ge", 0.7472, 0.5, 0.1726], ["Si", 0.1223, 0.125, 0.1294], ["Ge", 0.3778, 0.375, 0.1294], ["Si", 0.1223, 0.625, 0.1294], ["Ge", 0.3778, 0.875, 0.1294], ["Si", 0.6223, 0.125, 0.1294], ["Ge", 0.8778, 0.375, 0.1294], ["Si", 0.6223, 0.625, 0.1294], ["Ge", 0.8778, 0.875, 0.1294], ["Si", 0.0082, 0.9964, 0.0847], ["Ge", 0.2495, 0.2471, 0.0844], ["Si", 0.0051, 0.4982, 0.088], ["Ge", 0.2525, 0.7433, 0.0858], ["Si", 0.5037, 0.0009, 0.0859], ["Ge", 0.7556, 0.2448, 0.0864], ["Si", 0.5031, 0.503, 0.085], ["Ge", 0.7448, 0.7521, 0.0848], ["Si", 0.1277, 0.3831, 0.0436], ["Ge", 0.3826, 0.1214, 0.0401], ["Si", 0.1196, 0.8553, 0.0421], ["Ge", 0.3895, 0.6321, 0.0379], ["Si", 0.6257, 0.3729, 0.0451], ["Ge", 0.9019, 0.1388, 0.0411], ["Si", 0.6241, 0.8841, 0.0398], ["Ge", 0.8863, 0.6289, 0.0454], ["Si", 0.9981, 0.2922, 0.996], ["Ge", 0.2645, 0.9651, 0.0022], ["Si", 0.0164, 0.7169, 0.9952], ["Ge", 0.2296, 0.5292, 0.9986], ["Si", 0.5244, 0.2398, 0.0014], ["Ge", 0.757, 0.0248, 0.0019], ["Si", 0.4938, 0.7773, 0.9932], ["Ge", 0.7931, 0.4654, 0.0097], ["O", 0.4212, 0.7029, 0.7016], ["O", 0.7956, 0.6474, 0.6077], ["N", 0.7327, 0.7247, 0.4905], ["O", 0.803, 0.9435, 0.5396], ["Al", 0.439, 0.206, 0.7725], ["Al", 0.4271, 0.8388, 0.7299], ["Al", 0.6386, 0.0841, 0.9324], ["N", 0.0683, 0.7394, 0.7634], ["Al", 0.5705, 0.1247, 0.8457], ["Nd", 0.5842, 0.9734, 0.5321], ["O", 0.6437, 0.4509, 0.5228], ["Al", 0.659, 0.3455, 0.7822], ["O", 0.1597, 0.9954, 0.808], ["O", 0.6705, 0.2292, 0.8207], ["O", 0.1831, 0.6995, 0.6585], ["Al", 0.1785, 0.5254, 0.5778], ["N", 0.07, 0.131, 0.8826], ["N", 0.0359, 0.5597, 0.6043], ["Al", 0.3793, 0.3668, 0.9234], ["N", 0.3995, 0.89, 0.4493], ["O", 0.1891, 0.0128, 0.9589], ["O", 0.0228, 0.0542, 0.4702], ["Al", 0.9896, 0.7916, 0.7135], ["Al", 0.153, 0.5543, 0.9177], ["Nd", 0.0797, 0.8075, 0.6012], ["Al", 0.0817, 0.1339, 0.8244], ["O", 0.4113, 0.8138, 0.6213], ["Al", 0.0841, 0.1416, 0.5096], ["O", 0.3787, 0.3478, 0.7928], ["O", 0.8195, 0.4947, 0.674], ["Al", 0.806, 0.9733, 0.5947], ["O", 0.9807, 0.1429, 0.7842], ["O", 0.824, 0.0715, 0.8606], ["O", 0.2799, 0.269, 0.8977], ["N", 0.1155, 0.6231, 0.971], ["Al", 0.8906, 0.4514, 0.8029], ["O", 0.1839, 0.2431, 0.4837], ["O", 0.1664, 0.2214, 0.6768], ["O", 0.5724, 0.7267, 0.955], ["O", 0.4441, 0.401, 0.8752], ["Al", 0.8809, 0.5262, 0.5846], ["N", 0.5608, 0.6883, 0.5594], ["Al", 0.7259, 0.3944, 0.6443], ["O", 0.6794, 0.2777, 0.6764], ["Al", 0.524, 0.9328, 0.636], ["O", 0.4015, 0.0367, 0.5572], ["O", 0.9556, 0.3966, 0.4585], ["O", 0.4143, 0.5888, 0.6332], ["O", 0.4044, 0.3168, 0.6707], ["O", 0.2159, 0.6507, 0.8818], ["O", 0.9063, 0.2592, 0.6968], ["O", 0.8406, 0.7251, 0.7289], ["Al", 0.9093, 0.4135, 0.7122], ["O", 0.4085, 0.5971, 0.8223], ["O", 0.6541, 0.6991, 0.6676], ["Al", 0.4154, 0.6867, 0.5836], ["O", 0.4657, 0.309, 0.9631], ["O", 0.988, 0.9339, 0.9094], ["Nd", 0.9914, 0.0997, 0.6592], ["Al", 0.7938, 0.6342, 0.8689], ["O", 0.0701, 0.4183, 0.9038], ["O", 0.2805, 0.477, 0.9462], ["N", 0.8918, 0.3865, 0.9769], ["O", 0.5888, 0.0637, 0.4596], ["O", 0.0404, 0.2625, 0.6101], ["O", 0.2658, 0.6584, 0.5695], ["Al", 0.6197, 0.6037, 0.513], ["Al", 0.9086, 0.0206, 0.762], ["N", 0.8448, 0.8909, 0.7935], ["N", 0.7893, 0.3764, 0.5916], ["Al", 0.4178, 0.5, 0.7735], ["O", 0.041, 0.4705, 0.7901], ["N", 0.055, 0.4946, 0.7073], ["N", 0.8067, 0.3801, 0.7587], ["N", 0.4637, 0.7924, 0.8761], ["Al", 0.5396, 0.3428, 0.6987], ["Al", 0.125, 0.2658, 0.909], ["O", 0.9888, 0.9491, 0.7185], ["N", 0.7855, 0.0076, 0.9455], ["N", 0.7608, 0.7993, 0.8843], ["Al", 0.1138, 0.572, 0.7554], ["O", 0.9067, 0.5211, 0.5294], ["Al", 0.463, 0.1738, 0.5857], ["Al", 0.5097, 0.854, 0.8224], ["Al", 0.0684, 0.5851, 0.6599], ["Al", 0.8983, 0.7373, 0.7835], ["O", 0.1368, 0.0433, 0.546], ["O", 0.2748, 0.957, 0.8866], ["O", 0.6039, 0.1759, 0.5518], ["Nd", 0.3323, 0.0929, 0.6778], ["O", 0.2586, 0.4232, 0.6107], ["O", 0.9628, 0.7138, 0.6662], ["Al", 0.1339, 0.9981, 0.9091], ["O", 0.5032, 0.9302, 0.6914], ["O", 0.3758, 0.8534, 0.9716], ["O", 0.3189, 0.1605, 0.7432], ["Al", 0.6385, 0.3378, 0.5591], ["Al", 0.187, 0.8621, 0.7747], ["Nd", 0.6909, 0.8836, 0.7276], ["O", 0.6133, 0.9712, 0.8382], ["O", 0.0856, 0.2376, 0.9615], ["Al", 0.7578, 0.2273, 0.7219], ["Al", 0.9039, 0.2527, 0.5835], ["O", 0.6328, 0.1472, 0.985], ["O", 0.4962, 0.3372, 0.5882], ["O", 0.7817, 0.0729, 0.7329], ["Al", 0.6621, 0.7337, 0.6026], ["O", 0.2797, 0.893, 0.7324], ["O", 0.5114, 0.0027, 0.9269], ["Al", 0.3001, 0.9999, 0.8334], ["N", 0.4129, 0.1276, 0.8277], ["Al", 0.3343, 0.7147, 0.6573], ["O", 0.9722, 0.2496, 0.5309], ["Al", 0.3288, 0.281, 0.8423], ["Al", 0.7705, 0.9286, 0.8423], ["Al", 0.331, 0.7064, 0.8515], ["O", 0.5802, 0.4677, 0.8016], ["O", 0.2652, 0.524, 0.7562], ["O", 0.1259, 0.4883, 0.5259], ["O", 0.8776, 0.8754, 0.453], ["O", 0.8472, 0.3787, 0.8507], ["Al", 0.8113, 0.653, 0.6682], ["O", 0.3732, 0.3893, 0.4521], ["Al", 0.5245, 0.5133, 0.8484], ["Al", 0.1871, 0.2867, 0.6265], ["O", 0.5816, 0.4637, 0.652], ["Al", 0.6047, 0.7395, 0.9011], ["O", 0.6337, 0.1869, 0.8925], ["O", 0.868, 0.5588, 0.9075], ["O", 0.911, 0.7786, 0.969], ["Al", 0.0287, 0.6184, 0.5129], ["N", 0.5401, 0.8274, 0.7699], ["O", 0.8514, 0.6159, 0.8169], ["O", 0.5039, 0.4917, 0.7245], ["Al", 0.2541, 0.0486, 0.5804], ["O", 0.2955, 0.1906, 0.6022], ["O", 0.3155, 0.8379, 0.8155], ["N", 0.5766, 0.2488, 0.7454], ["O", 0.5269, 0.5825, 0.4671], ["Al", 0.531, 0.5945, 0.6819], ["N", 0.66, 0.8993, 0.6069], ["O", 0.1981, 0.9757, 0.6262], ["O", 0.6331, 0.5973, 0.8762], ["Al", 0.9061, 0.4076, 0.9064], ["Al", 0.857, 0.8606, 0.9274], ["O", 0.8413, 0.1244, 0.6044], ["O", 0.185, 0.2514, 0.8197], ["Al", 0.421, 0.4193, 0.628], ["Nd", 0.1799, 0.3181, 0.7476], ["O", 0.8664, 0.2467, 0.9103], ["Al", 0.996, 0.3944, 0.5112], ["Al", 0.858, 0.8267, 0.5096], ["O", 0.0538, 0.617, 0.4584], ["O", 0.4923, 0.0859, 0.6307], ["Al", 0.7737, 0.2343, 0.8632], ["Al", 0.9164, 0.0906, 0.9051], ["O", 0.928, 0.9178, 0.6229], ["Al", 0.4028, 0.9032, 0.9149], ["O", 0.9914, 0.7621, 0.5301]]}, "definitions": "The barrier for holes is the channel's valence edge less the insulator's, and that for electrons is the insulator's conduction edge less the channel's. By our own rule, the glass's valence edge passes over one filled level for every 20 anions, which in oxides usually puts it 0.2 to 0.7 eV under the highest, and with nitrogen can put it further. Its conduction edge passes over up to as many empty levels that are spread over fewer than ten atoms.", "run_times": ["r²SCAN and HSE06 on the channel's crystal in our DFT code (8 atoms): 40 s on 16 vCPUs (AMD EPYC).", "melt, quench and vibrations of the glass with PET-MAD, 6 runs (123 atoms): 3,201 to 4,872 s each on 4 vCPUs (AMD EPYC).", "r²SCAN relaxation of the glass in our DFT code, 6 runs (123 atoms): 141 to 257 s each on 16 vCPUs (AMD EPYC, Intel Xeon).", "levels of the glass in our DFT code, once with HSE06 and twice with dielectric-dependent PBE0, 6 runs (123 atoms): 137 to 252 s each on 16 vCPUs (AMD EPYC, Intel Xeon).", "melt and quench of the insulator on the channel with PET-MAD, 10 runs (247 atoms): 1,049 to 2,420 s each on 16 vCPUs (AMD EPYC).", "r²SCAN relaxation of the stack in our DFT code, 10 runs (247 atoms): 175 to 553 s each on 16 vCPUs (AMD EPYC, Intel Xeon)."]}